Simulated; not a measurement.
{"formula": "KNaCe2Br8", "space_group": "P2/m", "property": "band gap", "method": {"name": "HSE06, without phonons or spin–orbit coupling", "program": "dft", "known_error": "We have no test on such magnets, and in our tests on 44 magnetic insulators of 3d metals HSE06 missed the measured gap by 0.7 eV on average."}, "notes": ["Coordinates of k are in the reciprocal axes of the conventional cell.", "The remaining notes are on the crystal's structure and ground state.", "r²SCAN+U can choose the wrong magnetic order, or give one to a crystal that really has none."], "caution": "The crystal's structure or ground state is in some doubt; see the notes after the results.", "values": {"band_gap_eV": 4.66, "gap_type": "direct", "valence_top_at": "Γ", "conduction_bottom_at": "Γ", "least_direct_gap_eV": 4.66, "sizes_of_the_largest_moments_within_atomic_spheres_μB": {"Ce": 0.99}}, "structure": {"cell": {"a": 6.881, "b": 9.062, "c": 7.198, "beta": 93.05}, "sites": [["K", "1a", 0, 0, 0], ["Na", "1b", 0, 0.5, 0], ["Ce", "2l", 0.5, 0.2547, 0.5], ["Br", "2m", 0.274, 0, 0.6385], ["Br", "2n", 0.2691, 0.5, 0.6518], ["Br", "4o", 0.2508, 0.2689, 0.1695]], "relaxed_in": "r²SCAN+U (U = 1 eV on Ce)", "starting_structure": "a calculated one from the Alexandria database"}, "ground_state": {"method": "r²SCAN+U", "program": "dft", "energy_above_hull_meV_per_atom": 52, "band_gap_eV": 2.08, "magnetic_order": "antiferromagnetic", "kind_of_order_is_decided_in_this_method": false}, "notes_on_the_results": {"notes": ["The valence bands are as high at the zone-boundary point k = (0, 0.5, 0.5), to within 0.01 eV.", "The remaining notes are on the crystal's structure and ground state.", "The magnetic order is undecided, since the lowest states are too close to rank with confidence.", "The gap depends on the order: in r²SCAN+U and on the same k-points, another state, with a net moment of 2.0 μB per formula unit, has a gap that is 0.06 eV narrower."]}, "run_times": {"this_property": ["HSE06 single point with band energies (12 atoms, 20 k-points, bands at 8 k-points, spin-polarised): 5.7 min on 16 vCPUs (Intel Xeon)."]}}